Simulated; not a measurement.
{"formula": "Y2PdCu3", "space_group": "Pmm2", "property": "electric field gradients and quadrupole couplings", "method": {"name": "r²SCAN", "program": "our DFT code", "known_error": "In our tests on 74 crystals, 83 quadrupole couplings of various elements lay typically 10% from the measured ones, and within 25% four times in five, though small ones can be far off."}, "notes": ["The gradients are for atoms at rest. Vzz is the tensor's principal value of largest size. A coupling is the size of eQVzz/h, for the isotope's tabulated quadrupole moment Q (Stone, IAEA, INDC(NDS)-0833, 2021). A site's number counts its element's sites in the structure's order.", "The gradient at Pd is what is left of large parts that cancel. In our repeats of gradients over 0.3 × 10²¹ V/m² that passed our other checks, our DFT code's and VASP's sizes differed by over a quarter at 3 of 36 sites of Pd and 12 of 55 of Pt."], "caution": "Some of these results are doubtful; see the notes after them.", "values": {"sites": {"Y1": {"Vzz_1e21_V_per_m2": -2.78, "asymmetry": 0.61}, "Y2": {"Vzz_1e21_V_per_m2": -2.31, "asymmetry": 0.76}, "Pd": {"Vzz_1e21_V_per_m2": 7.28, "asymmetry": 0.23, "isotope": "105Pd", "quadrupole_coupling_size_MHz": 116, "highest_NQR_line_MHz": 34.5}, "Cu1": {"Vzz_1e21_V_per_m2": 5.73, "asymmetry": 0.03, "Vzz_axis": "along a", "isotope": "63Cu", "quadrupole_coupling_size_MHz": 30.5, "highest_NQR_line_MHz": 15.2}, "Cu2": {"Vzz_1e21_V_per_m2": 5.92, "asymmetry": 0.08, "Vzz_axis": "along a", "isotope": "63Cu", "quadrupole_coupling_size_MHz": 31.5, "highest_NQR_line_MHz": 15.8}, "Cu3": {"Vzz_1e21_V_per_m2": 4.88, "asymmetry": 0.13, "Vzz_axis": "along a", "isotope": "63Cu", "quadrupole_coupling_size_MHz": 25.9, "highest_NQR_line_MHz": 13.0}}}, "structure": {"cell": {"a": 3.583, "b": 4.243, "c": 7.378}, "sites": [["Y", "1a", 0, 0, 0], ["Y", "1b", 0, 0.5, 0.4958], ["Pd", "1c", 0.5, 0, 0.3345], ["Cu", "1c", 0.5, 0, 0.6761], ["Cu", "1d", 0.5, 0.5, 0.1516], ["Cu", "1d", 0.5, 0.5, 0.8275]], "relaxed_in": "r²SCAN", "starting_structure": "a calculated one from the Alexandria database"}, "ground_state": {"method": "r²SCAN", "program": "our DFT code", "energy_above_hull_meV_per_atom": 47, "magnetic_order": "none"}, "notes_on_the_results": {"notes": ["By Löwdin's projections, Cu1's d orbitals hold 9.74 electrons, and dxy + dx²−y² − (dxz + dyz)/2 − dz² is −0.02, with z along the axis of Vzz; Cu2's d orbitals hold 9.74 electrons, and dxy + dx²−y² − (dxz + dyz)/2 − dz² is −0.01, with z along the axis of Vzz; Cu3's d orbitals hold 9.74 electrons, and dxy + dx²−y² − (dxz + dyz)/2 − dz² is −0.02, with z along the axis of Vzz. These counts move charge from anions to cations, so they compare only between sites with like neighbours, and to about 0.03 electron. A positive imbalance makes Vzz more positive, but uneven p orbitals, which aren't counted, often outweigh it.", "At Y1, Y2 and Pd, a coarser mesh of k-points may change the gradient by up to a quarter, or by 0.04 × 10²¹ V/m² where it is small."]}, "run_times": {"this_property": ["Our DFT code, r²SCAN single point with electric field gradients (6 atoms, 3,536 k-points): 89 s on 16 vCPUs (Intel Xeon).", "Our DFT code, r²SCAN single point with electric field gradients (6 atoms, 1,680 k-points): 2.8 min on 4 vCPUs (Intel Xeon).", "Our DFT code, r²SCAN single point (6 atoms, 792 k-points): 1.9 min on 4 vCPUs (Intel Xeon).", "Together these used 42 vCPU-minutes."]}}